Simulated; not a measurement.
{"formula": "BaAgAs", "space_group": "P6_3/mmc", "property": "point defect", "of": {"defect": "interstitial H"}, "method": {"name": "DD-RSH-CAM supercell at one k-point, with the atoms held where r²SCAN+rVV10 left them after a search in PBEsol, and corrected for its size", "program": "VASP 6.6.1, with our DFT code for the band gap and the permittivities, our DFT code for the step to the valence-band top, and pydefect 0.10.1 for the correction", "known_error": "Hydrogen's levels were 0.13 eV from measured ones on average in eight semiconductors. Any check of this hybrid's levels against measurement, here or in the notes, used r²SCAN's step from the supercell's highest filled level to the valence-band top. None was repeated with the hybrid's own step, which is used here. That step is calculated in our DFT code, and is taken to be the same in VASP."}, "notes": ["Those differ slightly, which adds to the error of any difference between the runs, and can by itself fail a check.", "Charges from +1 to −1 were calculated, in a supercell of 48 atoms whose images lie 12.0 Å apart. There, at one mean-value k-point, away from Γ, VASP relaxed eleven defect structures with PBEsol, and then, with r²SCAN+rVV10, the best at each charge that the defect held. A relaxation stops, often at its first step in the second functional, once it is predicted to gain under 4 meV more in the first or 8 meV in the second, and that gain is counted. One that runs out of steps may have up to 50 meV left. The size correction (after Kumagai and Oba) uses a static permittivity of 20 to 22 by axis, from our DFT code's perturbation theory with r²SCAN. That functional gives this crystal a direct gap of only 0.41 eV, so the permittivity is a rough one, from a coarse k-mesh that avoids the points of high symmetry.", "Only its likeliest places were calculated, so a lower one may have been missed. Only the nearest neighbours are listed, so longer bonds may be left out."], "caution": "Some of these results are doubtful; see the notes after them.", "structure": {"cell": {"a": 4.607, "c": 8.91}, "sites": [["Ba", "2a", 0, 0, 0], ["Ag", "2c", "1/3", "2/3", 0.25], ["As", "2d", "1/3", "2/3", 0.75]], "relaxed_in": "r²SCAN+rVV10", "starting_structure": "a measured one from the Crystallography Open Database"}, "values": {"host_band_gap_eV": 0.7, "stable_charges": [1, -1], "further_charges_may_be_stable": true, "transition_levels": [{"charges": "+1/-1", "above_valence_band_eV": 0.03, "below_conduction_band_eV": 0.67}]}, "ground_state": {"method": "r²SCAN+rVV10", "program": "our DFT code", "energy_above_hull_meV_per_atom": 0, "magnetic_order": "none"}, "notes_on_the_results": {"notes": ["VASP then ran DD-RSH-CAM on four of the defect's structures and on the perfect cell, with the atoms held. Those are the states that were stable in r²SCAN or might become so, and the hybrid hasn't tested any other charge. The valence-band top is the perfect cell's highest level, moved by DD-RSH-CAM's own step from its k-point to the true top, and the gap of 0.7 eV is DD-RSH-CAM's by our DFT code. The step from the perfect cell's highest filled level to the valence-band top is 0.55 eV, by two DD-RSH-CAM runs in our DFT code on r²SCAN+rVV10's structures: the perfect supercell at its one k-point, and the crystal's own cell on a k-mesh. Having only one k-point shifts that level, usually downwards through the exact exchange, and counting the step from it cancels that error. DD-RSH-CAM's share of exact exchange falls from 100% at short range to 8% at long range, which is the inverse of the crystal's electronic permittivity, and is half way between at 0.4 Å.", "As the Fermi level rises through the gap, the defect's charge goes from +1 to −1. (+1/−1) lies 0.03 eV above the valence-band top and 0.67 eV below the conduction-band bottom. It takes more than one electron at once, but there the charge 0 lies 0.02 eV higher by a hydrogen-like estimate, so near that a negative U isn't shown.", "Counting from the valence-band top, the study from r²SCAN+rVV10's energies, in HSE06's gap of 0.7 eV, has (0/−1) shallow, under 0.01 eV from the valence-band top by a hydrogen-like model.", "At a charge of +1, it has 1 As at 1.56 Å. At a charge of −1, it has 1 Ag at 1.83 Å and 3 Ba at 2.58 Å.", "A charge of 0 came out stable in r²SCAN, and here its energy is only an estimate, so the level that skips it may be false.", "The level (+1/−1) lies so near the valence-band top that the charge +1 may not be stable.", "The remaining notes are on the crystal's structure and ground state.", "In r²SCAN+rVV10, a gap as narrow as this crystal's is often half the real one, or less."]}, "run_times": {"this_property": ["Our DFT code, r²SCAN DFPT permittivity and Born charges with their ground state (6 atoms, 320 k-points, further k-points of its own for the field's response): 48 s on 16 vCPUs (AMD EPYC).", "Our DFT code, RPA@r²SCAN dielectric matrix at one q-point with its ground state (6 atoms, 4 k-points, 683 empty bands, 150 eV screening cutoff): 11 s on 16 vCPUs (Intel Xeon).", "Our DFT code, DD-RSH-CAM single point (6 atoms, 108 k-points): 50 s on 16 vCPUs (Intel Xeon).", "Our DFT code, r²SCAN single point, 2 runs (6 atoms): 6 s (75 k-points) and 8 s (320 k-points) on 4 vCPUs (AMD EPYC).", "Our DFT code, r²SCAN single point with band energies, 2 runs (6 atoms, 196 k-points): 8 s (bands at 3 k-points) and 19 s (bands at 76 k-points) on 4 vCPUs (AMD EPYC).", "Our DFT code, HSE06 single point (6 atoms, 108 k-points): 23 s on 16 vCPUs (Intel Xeon).", "Our DFT code, r²SCAN single point with band energies (6 atoms, 196 k-points, bands at 4 k-points): 10 s on 4 vCPUs (Intel Xeon).", "Our DFT code, r²SCAN DFPT permittivity and Born charges with their ground state (6 atoms, 75 k-points): 5.0 min on 4 vCPUs (Intel Xeon).", "Our DFT code, r²SCAN DFPT Γ-point phonons with their ground state (6 atoms, 75 k-points): 16 min on 4 vCPUs (Intel Xeon).", "pydefect, finite-size charge corrections, 13 runs: 2 to 3 s each on 4 vCPUs, summing to 30 s.", "Our DFT code, DD-RSH-CAM single point of the perfect supercell for the step to the valence-band top (48 atoms, 1 k-point): 16 s on 16 vCPUs (Intel Xeon).", "Our DFT code, DD-RSH-CAM single point with band edges for the step to the valence-band top (6 atoms, 147 k-points): 8 s on 16 vCPUs (Intel Xeon).", "Its runs, timed or not, include those on the perfect crystal, and the semilocal search for the defect's structures."]}}